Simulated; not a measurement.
{"formula": "C8H16FeN4Na2O4S2", "space_group": "P2_1/c", "property": "band gap under pressure", "method": {"name": "r²SCAN+rVV10, from cells of slightly less and more volume with the shape and atoms relaxed, at 0 K", "program": "dft", "known_error": "In our tests of r²SCAN on nine mostly stiff crystals without moments, the gap's dE/d ln V was on average 1.0 eV from the measured one and its dE/dP 7 meV per GPa, though a soft crystal's error per GPa can be many times that."}, "notes": ["Its molecules, chains or layers are only weakly bound to one another, so the modulus, and any slope per GPa, is rough.", "The remaining notes are on the crystal's structure and ground state.", "The gap in r²SCAN+rVV10 is typically 20 to 30% too narrow, by our tests."], "values": {"gap_slope_with_pressure_meV_per_GPa": 72.5, "gap_slope_with_log_volume_eV": -1.74, "least_direct_gap_slope_with_log_volume_eV": -1.74, "hydrostatic_bulk_modulus_GPa": 24.0}, "structure": {"cell": {"a": 6.697, "b": 8.435, "c": 14.067, "beta": 111.62}, "sites": [["Na", "2a", 0, 0, 0], ["Na", "2b", 0.5, 0, 0], ["Fe", "2c", 0, 0, 0.5], ["C", "4e", 0.0988, 0.175, 0.7265], ["C", "4e", 0.1613, 0.1744, 0.4829], ["C", "4e", 0.2304, 0.5823, 0.113], ["C", "4e", 0.3126, 0.5782, 0.8669], ["O", "4e", 0.1663, 0.6799, 0.4346], ["O", "4e", 0.3631, 0.5289, 0.6355], ["N", "4e", 0.2495, 0.2139, 0.9687], ["N", "4e", 0.3642, 0.6377, 0.1846], ["H", "4e", 0.0298, 0.252, 0.7686], ["H", "4e", 0.1364, 0.0593, 0.7631], ["H", "4e", 0.2419, 0.2271, 0.7198], ["H", "4e", 0.2733, 0.04, 0.3348], ["H", "4e", 0.3391, 0.6614, 0.8134], ["H", "4e", 0.3762, 0.6401, 0.656], ["H", "4e", 0.4531, 0.5746, 0.9372], ["H", "4e", 0.4478, 0.0306, 0.1966], ["S", "4e", 0.0994, 0.655, 0.8988]], "relaxed_in": "r²SCAN+rVV10", "starting_structure": "a measured one from the Crystallography Open Database"}, "ground_state": {"method": "r²SCAN+rVV10", "program": "dft", "energy_above_hull_meV_per_atom": 220, "band_gap_eV": 3.35, "magnetic_order": "none"}, "notes_on_the_results": {"notes": ["With 2% less and more volume (steps of 0.02 in ln V), and the shape and atoms relaxed, the pressure changes by +0.51 and −0.45 GPa, which is a bulk modulus of 24.0 GPa. Each 1% of volume changes a by 0.43%, b by 0.19% and c by 0.43%, and the angles too.", "The r²SCAN+rVV10 gap changes by +36 meV when squeezed and by −34 meV when stretched, so dE/d ln V is −1.74 eV and dE/dP is 72.5 meV per GPa.", "The gap stays direct, so the least direct gap has nearly the same slope.", "The remaining notes are on the crystal's structure and ground state.", "Its volume ends 6% smaller than in the measured structure from which it began. The calculation leaves out thermal and zero-point expansion."]}, "run_times": {"this_property": ["r²SCAN+rVV10 relaxation in a fixed cell, 7 runs (74 atoms, 60 k-points): from 19 s (1 step) to 3.6 min (2 steps) on 16 vCPUs, summing to 13 min.", "r²SCAN+rVV10 single point with band energies, 3 runs (74 atoms, 18 k-points, bands at 38 k-points): 35 to 52 s each on 16 vCPUs (Intel Xeon), summing to 2.1 min.", "Together these used 4.0 vCPU-hours."]}}